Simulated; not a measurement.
{"formula": "Ta5SnB2", "space_group": "I4/mcm", "property": "orbital make-up of the electronic states", "method": {"name": "r²SCAN, with Löwdin's projections of the states", "program": "our DFT code", "known_error": "In our tests on 61 crystals, our DFT code and VASP agreed within 0.05 eV on a centre and 1 point on a share nine times in ten, but another choice of orbitals often changes a share by 10 to 60% of itself, and typically moves a centre by 0.1 eV, or by 0.3 for an early metal's d and 0.7 for a metal's p."}, "notes": ["Our DFT code projects the states on free atoms' orbitals, made orthogonal by Löwdin's method, and our own script averages over energy, so counts and shares are approximate.", "A shell's centre is the mean energy of the middle 80% of its filled states, over all its element's atoms, and its marks are the means around their 10% and 90% points. Its count includes its share of the bonds, so a formally empty shell has one too.", "Energies are from the Fermi level, and states are counted down to −17 eV. A shell may have gaps between its marks, so its centre is a mean and needn't be a level. Weight in a distant band can pull a mark far out, and the centre too.", "Densities of states are of both spins, and are converged to about 5%, except beside narrow peaks and in dips. Those at the Fermi level are averaged over about 0.1 eV, so beside a steep edge they take in its tail.", "The rest of the states lies in shells that aren't named, such as most elements' outer s, or in no orbital, as between the atoms. Most metals' empty p shells aren't projected on, so their neighbours' counts and shares take in part of that weight.", "These states are calculated without spin–orbit coupling, which would split Sn 5p and Ta 5d.", "The remaining notes are on the crystal's structure and ground state.", "r²SCAN puts grey tin, the reference for Sn, about 0.1 eV per atom too far below white tin, the metal (against the real difference in Mehl et al., arXiv:2010.07168). So a metal's formation energy can be about 0.1 eV too high for each Sn atom, as our fit to measured intermetallics also finds, with a wide scatter. That changes its energy above the hull only where elemental Sn is a competing phase."], "values": {"filled_shells": {"Ta 5d": {"electrons_per_atom": 4.0, "centre_eV": -2.41, "lower_mark_eV": -6.2, "upper_mark_eV": -0.7}, "Sn 5s": {"electrons_per_atom": 1.2, "centre_eV": -8.85, "lower_mark_eV": -10.1, "upper_mark_eV": -5.2}, "Sn 5p": {"electrons_per_atom": 3.0, "centre_eV": -3.62, "lower_mark_eV": -5.9, "upper_mark_eV": -1.8}, "B 2p": {"electrons_per_atom": 2.6, "centre_eV": -3.5, "lower_mark_eV": -6.4, "upper_mark_eV": -1.6}}, "states_at_the_fermi_level_per_eV_per_atom": 0.33, "mean_states_per_eV_per_atom_in_ranges_from_the_fermi_level": {"−1.5 to 0 eV": 0.67, "−0.3 to 0 eV": 0.39, "0 to 0.3 eV": 0.27, "0 to 1.5 eV": 0.32}, "shares_at_the_fermi_level_percent": {"Ta 5d": 86, "B 2p": 6, "Sn 5p": 2, "the rest": 6}, "states_at_the_fermi_level_per_eV_per_atom_of_its_element": {"Ta 5d": 0.46, "Sn 5s": 0.009, "Sn 5p": 0.051, "B 2p": 0.083}}, "structure": {"cell": {"a": 6.37, "c": 11.922}, "sites": [["Ta", "4c", 0, 0, 0], ["Ta", "16l", 0.1622, 0.6622, 0.1305], ["Sn", "4a", 0, 0, 0.25], ["B", "8h", 0.3722, 0.8722, 0]], "relaxed_in": "r²SCAN", "starting_structure": "a calculated one from the Alexandria database"}, "ground_state": {"method": "r²SCAN", "program": "our DFT code", "energy_above_hull_meV_per_atom": 57, "magnetic_order": "none"}, "notes_on_the_results": {"notes": ["Within 1.5 eV of the Fermi level the density of states, per eV and atom and averaged over about 0.1 eV, is highest (1.12) at the lower end of that range. Within 1.5 eV of the Fermi level it is lowest (0.17) at +0.40 eV."]}, "run_times": {"this_property": ["Our DFT code, r²SCAN single point with density of states (16 atoms, 7×7×7 k-mesh, 12×12×12 k-mesh for the density of states): 30 s on 16 vCPUs (AMD EPYC)."]}}